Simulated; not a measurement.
{"series": "Ions by the loss of NH2 from GeH₄₋ₙ(NH2)ₙ, in the gas", "what_changes": "the number of H ligands that NH2 replaces, n", "about": "These values are gathered from the members' own records, and the series may have further members that aren't given here. A pair of members is compared in the methods that have both. The methods disagree on it if two put it in opposite orders, each by more than any stated margin, and it's otherwise too close to tell if one is within that margin. Signs are counted likewise. A percentage is null where the mean size is within the margin. Agreement between methods doesn't show that they're right.", "quantities": [{"quantity": "the threshold at 0 K of dissociative attachment, with the electron on what is lost, in eV", "methods_and_checks": ["A threshold is the least energy that an electron has to bring for the parts at rest, with no barrier or resonance calculated, and a negative one means that the step gives out energy. Single points in PySCF, in a triple-zeta basis with diffuse functions (quadruple zeta for CCSD(T)), on ωB97X-D3(BJ) structures, with a shared spin–orbit shift and, unless the value is vertical, zero-point energy. A member may never have been made. Each ion has the lowest form that any start reached. Other isomers weren't searched for, and may lie lower. Thresholds of attachment aren't checked against measurements."], "members": [{"member": "e⁻ + GeH3(NH2) → GeH3 + NH2⁻", "ωB97M-V": 2.85, "PBE0-D3(BJ)": 2.89, "r²SCAN-D4": 2.78, "B2GP-PLYP-D3(BJ)": 2.89, "CCSD(T)": 2.84}, {"member": "e⁻ + GeH2(NH2)2 → GeH2(NH2) + NH2⁻", "ωB97M-V": 2.9, "PBE0-D3(BJ)": 2.91, "r²SCAN-D4": 2.79, "B2GP-PLYP-D3(BJ)": 2.94, "CCSD(T)": 2.92}, {"member": "e⁻ + GeH(NH2)3 → GeH(NH2)2 + NH2⁻", "ωB97M-V": 3.03, "PBE0-D3(BJ)": 3.02, "r²SCAN-D4": 2.89, "B2GP-PLYP-D3(BJ)": 3.06, "CCSD(T)": 3.07}, {"member": "e⁻ + Ge(NH2)4 → Ge(NH2)3 + NH2⁻", "ωB97M-V": 3.09, "PBE0-D3(BJ)": 3.07, "r²SCAN-D4": 2.92, "B2GP-PLYP-D3(BJ)": 3.12, "CCSD(T)": 3.14}], "agreement": {"margin": 0.05, "all methods": {"on_each_member's_sign": {"agree": 4, "disagree": 0}, "on_each_pair's_order": {"agree": 4, "disagree": 0, "too_close_to_tell": 2}}, "PBE0-D3(BJ) against ωB97M-V": {"on_each_member's_sign": {"agree": 4, "disagree": 0}, "on_each_pair's_order": {"agree": 4, "disagree": 0, "too_close_to_tell": 2}, "mean_difference": 0.005, "mean_absolute_difference_as_percent_of_the_mean_size": 0.7, "mean_absolute_difference_in_changes_between_members_as_percent_of_their_mean_size": 23.5}, "r²SCAN-D4 against ωB97M-V": {"on_each_member's_sign": {"agree": 4, "disagree": 0}, "on_each_pair's_order": {"agree": 4, "disagree": 0, "too_close_to_tell": 2}, "mean_difference": -0.122, "mean_absolute_difference_as_percent_of_the_mean_size": 4.1, "mean_absolute_difference_in_changes_between_members_as_percent_of_their_mean_size": 38.8}, "B2GP-PLYP-D3(BJ) against ωB97M-V": {"on_each_member's_sign": {"agree": 4, "disagree": 0}, "on_each_pair's_order": {"agree": 5, "disagree": 0, "too_close_to_tell": 1}, "mean_difference": 0.035, "mean_absolute_difference_as_percent_of_the_mean_size": 1.2, "mean_absolute_difference_in_changes_between_members_as_percent_of_their_mean_size": 4.7}, "CCSD(T) against ωB97M-V": {"on_each_member's_sign": {"agree": 4, "disagree": 0}, "on_each_pair's_order": {"agree": 5, "disagree": 0, "too_close_to_tell": 1}, "mean_difference": 0.025, "mean_absolute_difference_as_percent_of_the_mean_size": 1.0, "mean_absolute_difference_in_changes_between_members_as_percent_of_their_mean_size": 23.5}}}, {"quantity": "the threshold at 0 K of dissociative ionisation, in eV", "methods_and_checks": ["A threshold is the least energy that an electron has to bring for the parts at rest, with no barrier or resonance calculated, and a negative one means that the step gives out energy. Single points in PySCF, in a triple-zeta basis with diffuse functions (quadruple zeta for CCSD(T)), on ωB97X-D3(BJ) structures, with a shared spin–orbit shift and, unless the value is vertical, zero-point energy. A member may never have been made. Each ion has the lowest form that any start reached. Other isomers weren't searched for, and may lie lower. The check that follows covers only the members that are marked as within it. On 16 measured thresholds of dissociative ionisation (of halomethanes, three hydrides and three carbonyls), ωB97M-V is off by a mean of 0.25 eV (2.1%), which passes the limit of 3% that was set beforehand, as do its trends."], "members": [{"member": "e⁻ + GeH3(NH2) → GeH3⁺ + NH2 + 2 e⁻", "ωB97M-V": 11.42, "PBE0-D3(BJ)": 11.44, "r²SCAN-D4": 11.46, "B2GP-PLYP-D3(BJ)": 11.44, "CCSD(T)": 11.54}, {"member": "e⁻ + GeH2(NH2)2 → GeH2(NH2)⁺ + NH2 + 2 e⁻", "ωB97M-V": 10.38, "PBE0-D3(BJ)": 10.34, "r²SCAN-D4": 10.29, "B2GP-PLYP-D3(BJ)": 10.36, "CCSD(T)": 10.45}, {"member": "e⁻ + GeH(NH2)3 → GeH(NH2)2⁺ + NH2 + 2 e⁻", "ωB97M-V": 9.94, "PBE0-D3(BJ)": 9.87, "r²SCAN-D4": 9.81, "B2GP-PLYP-D3(BJ)": 9.92, "CCSD(T)": 10.02}, {"member": "e⁻ + Ge(NH2)4 → Ge(NH2)3⁺ + NH2 + 2 e⁻", "ωB97M-V": 9.79, "PBE0-D3(BJ)": 9.69, "r²SCAN-D4": 9.66, "B2GP-PLYP-D3(BJ)": 9.77, "CCSD(T)": 9.88}], "agreement": {"margin": 0.05, "all methods": {"on_each_member's_sign": {"agree": 4, "disagree": 0}, "on_each_pair's_order": {"agree": 6, "disagree": 0}}, "PBE0-D3(BJ) against ωB97M-V": {"on_each_member's_sign": {"agree": 4, "disagree": 0}, "on_each_pair's_order": {"agree": 6, "disagree": 0}, "mean_difference": -0.0475, "mean_absolute_difference_as_percent_of_the_mean_size": 0.6, "mean_absolute_difference_in_changes_between_members_as_percent_of_their_mean_size": 7.3}, "r²SCAN-D4 against ωB97M-V": {"on_each_member's_sign": {"agree": 4, "disagree": 0}, "on_each_pair's_order": {"agree": 6, "disagree": 0}, "mean_difference": -0.0775, "mean_absolute_difference_as_percent_of_the_mean_size": 0.9, "mean_absolute_difference_in_changes_between_members_as_percent_of_their_mean_size": 10.3}, "B2GP-PLYP-D3(BJ) against ωB97M-V": {"on_each_member's_sign": {"agree": 4, "disagree": 0}, "on_each_pair's_order": {"agree": 6, "disagree": 0}, "mean_difference": -0.01, "mean_absolute_difference_as_percent_of_the_mean_size": 0.2, "mean_absolute_difference_in_changes_between_members_as_percent_of_their_mean_size": 2.3}, "CCSD(T) against ωB97M-V": {"on_each_member's_sign": {"agree": 4, "disagree": 0}, "on_each_pair's_order": {"agree": 6, "disagree": 0}, "mean_difference": 0.09, "mean_absolute_difference_as_percent_of_the_mean_size": 0.9, "mean_absolute_difference_in_changes_between_members_as_percent_of_their_mean_size": 3.0}}}, {"quantity": "the threshold at 0 K of dissociative attachment, with the electron on what remains, in eV", "methods_and_checks": ["A threshold is the least energy that an electron has to bring for the parts at rest, with no barrier or resonance calculated, and a negative one means that the step gives out energy. Single points in PySCF, in a triple-zeta basis with diffuse functions (quadruple zeta for CCSD(T)), on ωB97X-D3(BJ) structures, with a shared spin–orbit shift and, unless the value is vertical, zero-point energy. A member may never have been made. Each ion has the lowest form that any start reached. Other isomers weren't searched for, and may lie lower. Thresholds of attachment aren't checked against measurements."], "members": [{"member": "e⁻ + GeH3(NH2) → GeH3⁻ + NH2", "ωB97M-V": 1.89, "PBE0-D3(BJ)": 1.86, "r²SCAN-D4": 1.73, "B2GP-PLYP-D3(BJ)": 2.01, "CCSD(T)": 1.95}, {"member": "e⁻ + GeH2(NH2)2 → GeH2(NH2)⁻ + NH2", "ωB97M-V": 2.16, "PBE0-D3(BJ)": 2.15, "r²SCAN-D4": 2.03, "B2GP-PLYP-D3(BJ)": 2.27, "CCSD(T)": 2.24}, {"member": "e⁻ + GeH(NH2)3 → GeH(NH2)2⁻ + NH2", "ωB97M-V": 2.25, "PBE0-D3(BJ)": 2.26, "r²SCAN-D4": 2.13, "B2GP-PLYP-D3(BJ)": 2.34, "CCSD(T)": 2.33}, {"member": "e⁻ + Ge(NH2)4 → Ge(NH2)3⁻ + NH2", "ωB97M-V": 2.23, "PBE0-D3(BJ)": 2.23, "r²SCAN-D4": 2.1, "B2GP-PLYP-D3(BJ)": 2.3, "CCSD(T)": 2.3}], "agreement": {"margin": 0.05, "all methods": {"on_each_member's_sign": {"agree": 4, "disagree": 0}, "on_each_pair's_order": {"agree": 4, "disagree": 0, "too_close_to_tell": 2}}, "PBE0-D3(BJ) against ωB97M-V": {"on_each_member's_sign": {"agree": 4, "disagree": 0}, "on_each_pair's_order": {"agree": 5, "disagree": 0, "too_close_to_tell": 1}, "mean_difference": -0.0075, "mean_absolute_difference_as_percent_of_the_mean_size": 0.6, "mean_absolute_difference_in_changes_between_members_as_percent_of_their_mean_size": 11.3}, "r²SCAN-D4 against ωB97M-V": {"on_each_member's_sign": {"agree": 4, "disagree": 0}, "on_each_pair's_order": {"agree": 5, "disagree": 0, "too_close_to_tell": 1}, "mean_difference": -0.135, "mean_absolute_difference_as_percent_of_the_mean_size": 6.3, "mean_absolute_difference_in_changes_between_members_as_percent_of_their_mean_size": 10.4}, "B2GP-PLYP-D3(BJ) against ωB97M-V": {"on_each_member's_sign": {"agree": 4, "disagree": 0}, "on_each_pair's_order": {"agree": 4, "disagree": 0, "too_close_to_tell": 2}, "mean_difference": 0.0975, "mean_absolute_difference_as_percent_of_the_mean_size": 4.6, "mean_absolute_difference_in_changes_between_members_as_percent_of_their_mean_size": 14.8}, "CCSD(T) against ωB97M-V": {"on_each_member's_sign": {"agree": 4, "disagree": 0}, "on_each_pair's_order": {"agree": 5, "disagree": 0, "too_close_to_tell": 1}, "mean_difference": 0.0725, "mean_absolute_difference_as_percent_of_the_mean_size": 3.4, "mean_absolute_difference_in_changes_between_members_as_percent_of_their_mean_size": 6.1}}}]}